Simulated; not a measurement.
{"formula": "CuNbO3", "space_group": "R-3c", "property": "phonon spectrum", "method": {"name": "harmonic phonons by finite displacements in r²SCAN", "program": "Our DFT code for the forces and phonopy 4.13 for the interpolation, with our own scripts for the force constants and sums", "known_error": "In our tests of r²SCAN, 11 of 136 crystals with a measured structure had an imaginary mode, and in 7 crystals whose lowest mode was at 20i to 73i cm⁻¹, VASP's lay within 9 cm⁻¹ of it."}, "notes": ["The force constants are from frozen waves at 4 distinct wavevectors, on a superlattice that is at least 10 Å across.", "The LO–TO splitting is from Born charges and ε∞ found by perturbation theory in our DFT code with r²SCAN.", "The zone's boundary is listed only where a wave doubles the cell.", "The dispersion's lines are in the reciprocal axes of the conventional cell, and run from Γ up to the wave that doubles the primitive cell. A point with * is interpolated, which is least sure for the lowest branches, and can make a real mode imaginary. At ζ = 0 the longitudinal modes have their shift for that direction.", "A negative frequency is an imaginary one.", "Wavevectors q are in the reciprocal axes of the conventional cell.", "The remaining notes are on the crystal's structure and ground state.", "r²SCAN binds monovalent Cu in oxides too weakly against divalent Cu and the metal, by about 0.1 eV for each Cu atom in our test against measurement. So it makes Cu₂O unstable against CuO and Cu, though the real one is stable.", "r²SCAN puts Cu's and Ag's filled d levels too high, so such a compound's gap is typically 0.8 to 1.5 eV too narrow, and can close."], "caution": "Some of these results are doubtful; see the notes after them.", "structure": {"cell": {"a": 5.179, "c": 14.231}, "sites": [["Cu", "6a", 0, 0, 0.25], ["Nb", "6b", 0, 0, 0], ["O", "18e", 0.3809, 0, 0.25]], "relaxed_in": "r²SCAN", "starting_structure": "a calculated one from the Open Quantum Materials Database"}, "values": {"has_imaginary_modes": true, "most_imaginary_frequency_cm-1": -119, "most_imaginary_at": "Γ", "highest_frequency_cm-1": 792, "optical_frequencies_at_gamma_cm-1": [-119, -96, -96, 84, 85, 116, 116, 128, 128, 195, 195, 248, 248, 313, 326, 326, 367, 416, 432, 444, 469, 469, 475, 475, 516, 516, 792], "frequencies_at_zone_boundary_cm-1": {"q = (0, 1/2, 1)": [-89, -83, -81, 59, 71, 71, 74, 118, 134, 178, 187, 214, 248, 249, 267, 295, 297, 319, 377, 385, 393, 420, 438, 438, 441, 482, 491, 520, 685, 752], "q = (0, 0, 3/2)": [68, 68, 70, 70, 70, 70, 186, 186, 186, 186, 211, 211, 211, 211, 227, 227, 344, 344, 407, 407, 407, 407, 447, 447, 495, 495, 495, 495, 748, 748], "q = (1/2, 0, 1/2)": [70, 70, 77, 77, 92, 92, 184, 184, 205, 205, 214, 214, 216, 216, 249, 249, 300, 300, 387, 387, 432, 432, 453, 453, 472, 472, 490, 490, 712, 712]}, "dispersion_cm-1": {"(ζ, 0, 0)": {"ζ = 0": [-119, -96, 0, 0, 0, 81, 84, 85, 116, 128, 128, 195, 195, 214, 249, 276, 313, 326, 367, 416, 432, 444, 453, 469, 469, 475, 516, 516, 590, 792], "ζ = 3/4*": [-32, 67, 69, 73, 75, 87, 104, 185, 189, 197, 199, 201, 217, 225, 232, 283, 291, 340, 378, 385, 414, 424, 457, 460, 466, 488, 494, 497, 704, 752], "ζ = 3/2": [-89, -83, -81, 59, 71, 71, 74, 118, 134, 178, 187, 214, 248, 249, 267, 295, 297, 319, 377, 385, 393, 420, 438, 438, 441, 482, 491, 520, 685, 752]}, "(ζ, ζ, 0)": {"ζ = 0": [-119, -96, 0, 0, 0, 81, 84, 85, 116, 128, 128, 195, 195, 214, 249, 276, 313, 326, 367, 416, 432, 444, 453, 469, 469, 475, 516, 516, 590, 792], "ζ = 1/3*": [-72, 60, 70, 77, 85, 88, 104, 141, 170, 201, 207, 215, 224, 246, 272, 290, 292, 303, 365, 406, 407, 421, 435, 437, 466, 481, 490, 490, 714, 719], "ζ = 1/2": [-89, -83, -81, 59, 71, 71, 74, 118, 134, 178, 187, 214, 248, 249, 267, 295, 297, 319, 377, 385, 393, 420, 438, 438, 441, 482, 491, 520, 685, 752]}, "(0, 0, ζ)": {"ζ = 0": [-96, -96, 0, 0, 0, 74, 84, 116, 116, 128, 128, 195, 195, 249, 249, 313, 321, 326, 326, 367, 432, 444, 469, 469, 475, 475, 516, 516, 662, 792], "ζ = 3/4*": [30, 30, 56, 56, 66, 77, 132, 135, 135, 153, 153, 198, 198, 257, 257, 288, 328, 337, 337, 360, 438, 447, 451, 451, 480, 480, 514, 514, 691, 784], "ζ = 3/2": [68, 68, 70, 70, 70, 70, 186, 186, 186, 186, 211, 211, 211, 211, 227, 227, 344, 344, 407, 407, 407, 407, 447, 447, 495, 495, 495, 495, 748, 748]}}, "density_of_states": {"bin_width_cm-1": 40, "percent_of_modes": [1, 13, 7, 4, 7, 11, 6, 6, 3, 5, 9, 10, 8, 0, 0, 0, 1, 2, 2, 1], "percent_imaginary": 3.4}, "mean_frequency_cm-1": null, "zero_point_energy_meV_per_atom": null, "vibrational_entropy_J_per_K_mol_atoms": null, "isochoric_heat_capacity_J_per_K_mol_atoms": null}, "ground_state": {"method": "r²SCAN", "program": "our DFT code", "energy_above_hull_meV_per_atom": 81, "magnetic_order": "none"}, "notes_on_the_results": {"notes": ["There are imaginary modes at 2 of the 4 wavevectors that were calculated. The lowest calculated mode is 119i cm⁻¹ at Γ. It has 53% of its kinetic energy on O and 44% on Nb, and moves the atoms mostly along c. O moves furthest. So the crystal would distort at 0 K, unless zero-point motion prevents it. Heat can make such a structure stable, which harmonic phonons can't show.", "The optical frequencies at Γ are without the shift of the longitudinal modes, which takes none above the highest.", "The sums over the modes don't count as values, since they need every mode to be real. With every imaginary mode, which is 3.4% of all, taken as a real one of the same size, the sums over the zone give a mean frequency of 297 cm⁻¹, a zero-point energy of 55.1 meV per atom, and at 298 K an entropy of 25.0 and a heat capacity of 20.4 J/(K·mol of atoms). The lowest gap in the spectrum runs from 523 to 590 cm⁻¹.", "The remaining notes are on the crystal's structure and ground state.", "Another structure of this formula, a measured one (COD 1530352) in space group C2/m, lies 48 meV per atom below the crystal."]}, "run_times": {"this_property": ["Our DFT code, r²SCAN single point (10 atoms, 8×8×8 k-mesh): 26 s on 4 vCPUs (AMD EPYC).", "Our DFT code, r²SCAN single point, 29 runs: from 20 s (10 atoms, 8×8×8 k-mesh) to 43 s (20 atoms, 256 k-points) on 16 vCPUs (AMD EPYC), summing to 15 min.", "Our DFT code, r²SCAN DFPT permittivity and Born charges with their ground state (10 atoms, 7×7×7 k-mesh, 9×9×9 k-mesh for the density and further k-points of its own for the field's response): 37 s on 16 vCPUs (AMD EPYC).", "phonopy, phonon spectrum and thermal properties from given force constants (10 atoms): 4 s on 4 vCPUs (AMD EPYC).", "phonopy, phonon density of states from given force constants (10 atoms): 3 s on 4 vCPUs (AMD EPYC).", "phonopy, phonon dispersion from given force constants (10 atoms): 2 s on 4 vCPUs (AMD EPYC).", "Together these used 4.1 vCPU-hours."]}}